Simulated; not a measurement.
{"formula": "Cs2HgGeTe4", "space_group": "I-42m", "property": "band gap", "method": {"name": "HSE06, without phonons or spin–orbit coupling, but for the values that name the coupling", "program": "dft", "known_error": "In our tests on 150 semiconductors to which it gave 1 to 4 eV, HSE06 missed the measured gap by 0.3 eV on average, and was up to about 1 eV too narrow in ionic ones."}, "notes": ["The change that spin–orbit coupling makes to the gap is from HSE06 made self-consistent with it.", "In our tests on 16 gaps under 4 eV, HSE06 with the coupling was 0.2 eV narrower than measured on average, and it can be 1 eV narrower in an ionic crystal.", "Coordinates of k are in the reciprocal axes of the conventional cell."], "values": {"band_gap_eV": 1.19, "gap_type": "indirect", "valence_top_at": "Γ", "conduction_bottom_at": "zone-boundary point k = (1, 0, 0)", "least_direct_gap_eV": 1.61, "least_direct_gap_at": "zone-boundary point k = (1, 0, 0)", "band_gap_with_spin_orbit_eV": 0.91, "least_direct_gap_with_spin_orbit_eV": 1.55}, "structure": {"cell": {"a": 9.025, "c": 7.425}, "sites": [["Cs", "4c", 0, 0.5, 0], ["Hg", "2a", 0, 0, 0], ["Ge", "2b", 0, 0, 0.5], ["Te", "8i", 0.1587, 0.1587, 0.2762]], "relaxed_in": "r²SCAN+rVV10", "starting_structure": "a calculated one, made by putting other elements into a structure from the Materials Project or the Crystallography Open Database and relaxing it with the learned potential PET-OMat"}, "ground_state": {"method": "r²SCAN+rVV10", "program": "dft", "energy_above_hull_meV_per_atom": 1, "band_gap_eV": 0.71, "band_gap_with_spin_orbit_eV": 0.47, "magnetic_order": "none"}, "run_times": {"this_property": ["HSE06 single point with band energies, 2 runs (8 atoms): 24 s (45 k-points, bands at 6 k-points) and 47 s (3×3×3 k-mesh, bands at 1 k-point) on 16 vCPUs.", "HSE06+SOC single point with band energies (8 atoms, 3×3×3 k-mesh, bands at 1 k-point): 91 s on 32 vCPUs (Intel Xeon).", "Together these used 67 vCPU-minutes."]}}